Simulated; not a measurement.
{"series": "Single impacts of H at 5 eV on bare amorphous InGaZnO₄, along the normal", "what_changes": "the aim", "about": "These values are gathered from the members' own records, and the series may have further members that aren't given here. A pair of members is compared in the methods that have both. The methods disagree on it if two put it in opposite orders, each by more than any stated margin, and it's otherwise too close to tell if one is within that margin. Signs are counted likewise. A percentage is null where the mean size is within the margin. Agreement between methods doesn't show that they're right.", "quantities": [{"quantity": "the share of its energy that the projectile takes away, in %", "methods_and_checks": ["Each value is from one trajectory of a neutral atom into a slab at rest, by Born–Oppenheimer dynamics in VASP in the functional that is named. It hasn't been checked against measurements. The periodic cells are small, which can change what leaves and the damage. Such cells were tested against much larger ones with Ar, on a learned potential. Where either cell lost an atom off its top, both lost as many in about 70%. The counts of broken bonds differed by 28% of their mean. Bonds are judged by distance."], "members": [{"member": "a point 0.1 Å from the highest In atom", "note": "In r²SCAN: The H is reflected, and keeps 4.70 eV (93.9% of its energy). Nothing else leaves within 79 fs. No bond is left broken or new.", "r²SCAN": 93.9}, {"member": "point 1 of an evenly scattered sequence", "note": "Nothing else leaves within 83 fs. No bond is left broken or new. Its own record lists a doubt."}]}, {"quantity": "the projectile's greatest depth beneath the host's highest atom, in Å", "methods_and_checks": ["Each value is from one trajectory of a neutral atom into a slab at rest, by Born–Oppenheimer dynamics in VASP in the functional that is named. It hasn't been checked against measurements."], "members": [{"member": "a point 0.1 Å from the highest In atom", "r²SCAN": 0.01}, {"member": "point 1 of an evenly scattered sequence", "note": "Its own record lists a doubt.", "r²SCAN": 1.71}]}, {"quantity": "the greatest kinetic energy of any of the slab's atoms, in eV", "methods_and_checks": ["Each value is from one trajectory of a neutral atom into a slab at rest, by Born–Oppenheimer dynamics in VASP in the functional that is named. It hasn't been checked against measurements."], "members": [{"member": "a point 0.1 Å from the highest In atom", "r²SCAN": 0.17}, {"member": "point 1 of an evenly scattered sequence", "note": "Its own record lists a doubt.", "r²SCAN": 1.13}]}, {"quantity": "the potential energy at the step with the greatest force on the projectile, in eV", "methods_and_checks": ["Single points in VASP on structures from one r²SCAN trajectory for each member, counted from the slab at rest and the projectile far away. All the methods share those structures, and what an impact leaves is partly chance, so their agreement doesn't make a jump between members a trend. No such energy has been checked against a measurement."], "members": [{"member": "a point 0.1 Å from the highest In atom", "r²SCAN": 4.92, "r²SCAN+rVV10": 4.89, "PBEsol": 4.63, "RPBE": 5.11}, {"member": "point 1 of an evenly scattered sequence", "note": "Its own record lists a doubt.", "r²SCAN": 4.36, "r²SCAN+rVV10": 4.3, "PBEsol": 4.11, "RPBE": 4.62, "HSE06": 4.64}], "agreement": {"margin": 0.2, "all methods": {"on_each_member's_sign": {"agree": 2, "disagree": 0}, "on_each_pair's_order": {"agree": 1, "disagree": 0}}, "r²SCAN+rVV10 against r²SCAN": {"on_each_member's_sign": {"agree": 2, "disagree": 0}, "on_each_pair's_order": {"agree": 1, "disagree": 0}, "mean_difference": -0.045, "mean_absolute_difference_as_percent_of_the_mean_size": 1.0, "mean_absolute_difference_in_changes_between_members_as_percent_of_their_mean_size": 5.4}, "PBEsol against r²SCAN": {"on_each_member's_sign": {"agree": 2, "disagree": 0}, "on_each_pair's_order": {"agree": 1, "disagree": 0}, "mean_difference": -0.27, "mean_absolute_difference_as_percent_of_the_mean_size": 5.8, "mean_absolute_difference_in_changes_between_members_as_percent_of_their_mean_size": 7.1}, "RPBE against r²SCAN": {"on_each_member's_sign": {"agree": 2, "disagree": 0}, "on_each_pair's_order": {"agree": 1, "disagree": 0}, "mean_difference": 0.225, "mean_absolute_difference_as_percent_of_the_mean_size": 4.8, "mean_absolute_difference_in_changes_between_members_as_percent_of_their_mean_size": 12.5}}}]}